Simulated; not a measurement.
{"step": "Ir(Me-amd)(CO)* → Ir(Me-amd)* + CO*", "abbreviations": {"Me-amd": "N,N'-dimethylacetamidinate, C4H9N2"}, "face": "IrSi(011)", "about": "Part of a network of reactions for the thermal atomic layer deposition of IrSi on itself. The slab was cut from the crystal at rev-vdW-DF2's lattice (a = 5.556, b = 3.295, c = 6.265 Å), and is 7.4 Å thick, with its lowest 50% of atoms held and Si outermost. In rev-vdW-DF2 it had the lowest surface energy, by only 1 to 3%, of 38 endings of 9 low-index faces that aren't polar, each in its smallest cell, at chemical potentials midway between those of the film's equilibria with its two neighbouring solids. In rev-vdW-DF2's tests of this slab with Cl, CO and an adatom, a finer k-mesh than the energies' moved an energy of adsorption by up to 0.03 eV (1.6%), and more held layers by 0.07 eV (4.1%), where the percentages are of those energies' mean size.", "method": "Plane-wave PAW DFT in our DFT code. rev-vdW-DF2 made the structures and vibrations, from starts that learned potentials proposed, and r²SCAN+rVV10, optB88-vdW and RPBE are single points on those structures. optB88-vdW is close kin to rev-vdW-DF2, so their agreement shows little, and RPBE has no dispersion, so it binds large fragments too weakly. A star marks what is adsorbed. Each fragment is alone in its cell on a clean face, where a film that grows is crowded and rough. Energies are electronic, with no zero-point energy unless they say so. The slab is Ir48Si48, with its lowest 48 atoms held, in a cell of 1.57 nm² by 25 Å, with a dipole correction. Its k-mesh is 2×2 shifted for structures and 2×2 shifted for energies, which are extrapolated from a Gaussian smearing of 0.2 eV. Each energy had a search for lower electronic states. rev-vdW-DF2's also tested for a magnet, and the other methods have spin only where it found one. Wavenumbers are with the slab held still, so by the reduced mass the stretch of a bond to one of its atoms is too low, by up to about half where that atom is much the lighter. Reactants and products are each at their lowest found, and apart, from runs that aren't among those timed here. Atoms count as bonded within 1.22 times the sum of their covalent radii plus 0.1 Å, and hollows of different stacking aren't told apart.", "search": "The learned potential PET-MAD began 18 scans and 40 guesses with the bonds half made, and refined the lowest, which it also tried at 24 other places. Another learned potential climbed from 32 copies of the lowest tops. DFT tried 2 of the lowest paths, and a lower one may exist. Moves between sites and conformers are taken to be faster than the step. One calculator jumped between all these structures, which is the likely cause of any warning on its trajectory's energy.", "known_errors": ["Against 15 barriers of small molecules on Ru, Rh, Ir and NiAl, derived from measurements (three are those of functionals that match molecular beams, one of them RPBE), the mean absolute error was 0.41 eV (46% of the mean size) in rev-vdW-DF2, 0.50 (55%) in r²SCAN+rVV10, 0.35 (39%) in optB88-vdW and 0.16 (18%) in RPBE. On average rev-vdW-DF2 put the 7 from the gas 0.56 eV (77%) too low, the 5 splittings on the surface 0.29 eV (31%) too low and the 3 recombinations 0.28 eV (22%) too high. In rev-vdW-DF2, 29 differences between them of over 0.2 eV (0.87 on average) were 58% off, and 86% had the right sign. So rev-vdW-DF2 missed our pass mark (0.2 eV and 25%, with differences under 50% off and 85% right in sign). RPBE met it. Trends between faces are barely tested. No measured case had a halogen, a precursor or a large ligand, or was on Mo or a silicide.", "In all 26 whole reactions that were checked against tabulated enthalpies (of metal halides, carbonyls and RuO₄), all four methods put the way from the gaseous precursor to the film too far uphill, by a mean 1.6 to 1.9 eV a molecule (47% to 57% of the mean size). Their spread doesn't show this error, and how it's shared among the steps is unknown.", "A random 162 steps were searched again on PET-MAD alone, about three times as hard and from another seed. In rev-vdW-DF2 its top was over 0.1 eV lower (about 14% of a typical barrier) in 24, and that much higher in 11. Only 10 of the lower ones were converged saddles that lead to the products, and those were at most 0.5 eV lower.", "As a test of the program alone, VASP made r²SCAN+rVV10 single points on the same structures for 1099 steps of smaller fragments without spin. Its barriers differed from our DFT code's by a mean 0.004 eV (0.6% of their mean size), and by at most 0.03."], "outcome": "The top is a saddle that was converged on DFT's forces, with a negative curvature along its mode. DFT relaxations from its two sides gave the structures before and after it. Those could stop at 0.05 eV/Å, so either may be a shelf and no true minimum.", "top_above_the_reactants_eV": {"rev-vdW-DF2": 1.25, "r²SCAN+rVV10": 1.47, "optB88-vdW": 1.2, "RPBE": 1.25, "range": "0.27 eV, 21% of their mean size (0.27 eV without RPBE)"}, "reaction_energy_eV": {"rev-vdW-DF2": 0.57, "r²SCAN+rVV10": 0.63, "optB88-vdW": 0.58, "RPBE": 0.6, "range": "0.06 eV, 10% of their mean size (0.06 eV without RPBE)", "signs": "agree"}, "rates": {"about": "By transition-state theory, at kT/h over the highest in free energy of the top and the two sides, with no tunnelling, diffusion or count of equivalent paths. Where two fragments meet, a constant is per site, and is to be multiplied by both coverages. The adsorbate's atoms vibrate harmonically on a rigid slab, with imaginary modes and those under 50 cm⁻¹ raised to that, which understates the entropy of what is loosely bound.", "°C": [200, 300, 400], "forward": {"rev-vdW-DF2_zero_point_change_to_the_top_eV": -0.03, "rev-vdW-DF2_prefactor_over_the_top_at_300_°C_per_s": "4.6e+12", "log10_rate_constant_per_s": {"rev-vdW-DF2": [-0.4, 1.9, 3.5], "r²SCAN+rVV10": [-2.7, 0.0, 1.9], "optB88-vdW": [0.2, 2.4, 3.9], "RPBE": [-0.3, 2.0, 3.6], "range": [2.9, 2.4, 2.0], "range_without_RPBE": [2.9, 2.4, 2.0]}}, "backward": {"rev-vdW-DF2_zero_point_change_to_the_top_eV": -0.03, "rev-vdW-DF2_prefactor_over_the_top_at_300_°C_per_s": "2.4e+13", "log10_rate_constant_per_s": {"rev-vdW-DF2": [6.3, 7.6, 8.5], "r²SCAN+rVV10": [4.7, 6.3, 7.4], "optB88-vdW": [7.0, 8.2, 9.0], "RPBE": [6.7, 7.9, 8.8], "range": [2.3, 1.9, 1.6], "range_without_RPBE": [2.3, 1.9, 1.6]}}}, "in_rev-vdW-DF2": {"apart": {"Ir(Me-amd)(CO)*": "Ir to 3 Ir and 2 Si; N to 1 Si", "Ir(Me-amd)*": "Ir to 4 Ir and 2 Si; N to 1 Si", "CO*": "C to 2 Ir"}, "along_the_path": {"before": {"eV_against_the_top_on_the_structures_mesh": -0.95, "parting_Ir1–C17_Å": 1.86, "bonded": "Ir to 4 Ir and 2 Si; N to 1 Si"}, "top": {"eV_against_the_top_on_the_structures_mesh": 0.0, "parting_Ir1–C17_Å": 2.56, "bonded": "Ir to 4 Ir and 2 Si; N to 1 Si; C to 1 Ir"}, "after": {"eV_against_the_top_on_the_structures_mesh": -0.06, "parting_Ir1–C17_Å": 3.05, "bonded": "Ir to 4 Ir and 2 Si; N to 1 Si; C to 1 Ir"}}, "at_the_top": {"bonds_to_the_slab_Å": {"Ir1–Si(s)": [2.35, 2.42], "Ir1–Ir(s)": [2.67, 2.69, 2.75, 2.8], "N12–Si(s)": [1.82], "C17–Ir(s)": [1.91]}, "own_bonds_Å": {"Ir1–N6": 2.04, "C2–N6": 1.46, "N6–C7": 1.33, "C7–C8": 1.5, "C7–N12": 1.35, "N12–C13": 1.47, "C17–O18": 1.17}, "bader_charge_e": -1.18, "bader_charges_e": {"Ir1": -0.4, "C2": 0.33, "N6": -1.07, "C7": 1.0, "C8": 0.02, "N12": -1.4, "C13": 0.32, "C17": 0.88, "O18": -1.11}, "work_function_eV": {"clean": 4.95, "with_it": 4.08}, "d_band_centre_of_the_bonded_atoms_when_clean_eV": -2.11, "largest_move_of_a_slab_atom_Å": 0.55, "wavenumbers_cm-1": "141i 50i 41 65 76 85 105 121 131 135 153 209 218 241 264 272 306 384 390 392 425 528 565 644 826 967 1003 1028 1074 1096 1118 1144 1173 1350 1361 1386 1412 1417 1429 1438 1446 1454 1456 1496 1906 2904 2918 2942 2967 2984 3003 3018 3036 3078", "structure_Å": "Ir1 0.00 0.00 0.78; C2 0.62 1.72 3.20; H3 -0.27 2.14 2.71; H4 0.38 1.53 4.26; H5 1.42 2.48 3.14; N6 0.99 0.49 2.50; C7 2.00 -0.24 2.95; C8 2.71 0.14 4.22; H9 1.99 0.39 5.02; H10 3.36 -0.66 4.58; H11 3.33 1.03 4.04; N12 2.42 -1.30 2.21; C13 3.46 -2.21 2.69; H14 3.57 -3.01 1.95; H15 3.17 -2.67 3.65; H16 4.44 -1.71 2.80; C17 -1.13 -2.20 1.46; O18 -1.60 -2.28 2.52; Si(s) -0.06 0.01 -1.64; Ir(s) 1.97 1.16 -0.84; Ir(s) -2.29 -0.31 -0.71; Ir(s) -0.38 -2.44 -0.29; Ir(s) -0.61 2.29 -0.46; Si(s) 1.94 -1.29 0.46"}}, "run_times": ["a search for a fragment's poses with the learned potential PET-MAD (114 atoms): 990 s on 16 vCPUs (AMD EPYC).", "a search for a step's saddles with the learned potential PET-MAD (114 atoms): 1,822 s on 16 vCPUs (AMD EPYC).", "rev-vdW-DF2 search for a saddle and its ends in our DFT code, with the learned potential PET-MAD choosing the steps, 2 runs (114 atoms): 1,863 to 2,537 s each on 16 vCPUs (Intel Xeon).", "rev-vdW-DF2 relaxation of a slab in our DFT code (96 atoms): 55 s on 16 vCPUs (AMD EPYC).", "rev-vdW-DF2 single point on a slab in our DFT code, with a search for lower electronic states, 3 runs (96 to 114 atoms): 29 to 619 s each on 16 vCPUs (AMD EPYC, Intel Xeon).", "r²SCAN+rVV10 single point on a slab in our DFT code, with a search for lower electronic states, 2 runs (96 to 114 atoms): 116 to 206 s each on 16 vCPUs (AMD EPYC).", "optB88-vdW single point on a slab in our DFT code, with a search for lower electronic states, 2 runs (96 to 114 atoms): 31 to 164 s each on 16 vCPUs (AMD EPYC, Intel Xeon).", "RPBE single point on a slab in our DFT code, with a search for lower electronic states, 2 runs (96 to 114 atoms): 21 to 32 s each on 16 vCPUs (AMD EPYC).", "searches for saddles and their ends with a learned potential, and not DFT (114 atoms): 58 s on one shared H100.", "rev-vdW-DF2 force constants of an adsorbate by finite differences in our DFT code, 3 runs (114 atoms): 714 to 2,508 s each on 16 vCPUs (AMD EPYC, Intel Xeon)."]}